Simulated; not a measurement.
{"formula": "Be4Te3Se", "space_group": "P-4m2", "property": "elastic stiffness", "method": {"name": "r²SCAN, from the stresses under strains of about 1% with the atoms relaxed, at 0 K", "program": "dft", "known_error": "In our tests of r²SCAN on semiconductors and insulators without moments, the bulk modulus was typically 6% from the measured one (167 crystals), and the shear modulus 4%, mostly too high (57)."}, "notes": ["The constants are the independent ones, in Voigt's notation, with x along a and y in the plane of a and b.", "The first three moduli are a polycrystal's, as Hill's means of Reuss's and Voigt's bounds, and they give the sound speeds and the Debye temperature. The hydrostatic bulk modulus is a single crystal's, in the limit of zero pressure. The minimum conductivity is Cahill's estimate of what vibrations alone would carry in the same solid fully disordered, at high temperature, and isn't the crystal's.", "An elastically stable crystal can still have unstable vibrations.", "The values leave out spin–orbit coupling.", "The remaining notes are on the crystal's structure and ground state.", "The gap in r²SCAN is typically 20 to 30% too narrow, by our tests.", "With spin–orbit coupling a gap in r²SCAN is usually too narrow, so it needn't be nearer the real one than the gap without."], "structure": {"cell": {"a": 3.92, "c": 11.049}, "sites": [["Be", "2g", 0, 0.5, 0.13], ["Be", "2g", 0, 0.5, 0.6103], ["Te", "1a", 0, 0, 0], ["Te", "2f", 0.5, 0.5, 0.2595], ["Se", "1d", 0, 0, 0.5]], "relaxed_in": "r²SCAN", "starting_structure": "a calculated one, made by putting other elements into a structure from the Materials Project or the Crystallography Open Database and relaxing it with the learned potential PET-OMat"}, "values": {"bulk_modulus_GPa": 63.4, "shear_modulus_GPa": 45.3, "young_modulus_GPa": 110, "poisson_ratio": 0.21, "elastically_stable": true, "elastic_constants_GPa": {"C11": 131, "C12": 18.8, "C13": 41.2, "C33": 107, "C44": 55.3, "C66": 33.7}, "density_g_per_cm3": 4.87, "hydrostatic_bulk_modulus_GPa": 63.4, "bulk_modulus_bounds_GPa": [63.4, 63.4], "shear_modulus_bounds_GPa": [43.9, 46.6], "universal_anisotropy_index": 0.31, "bulk_over_shear_modulus": 1.4, "young_moduli_along_x_y_z_GPa": [115, 115, 84.1], "linear_compressibilities_along_x_y_z_per_TPa": [5.22, 5.22, 5.33], "longitudinal_sound_speed_km_per_s": 5.04, "transverse_sound_speed_km_per_s": 3.05, "mean_sound_speed_km_per_s": 3.37, "debye_temperature_K": 362, "minimum_lattice_thermal_conductivity_W_per_m_K": 0.81}, "ground_state": {"method": "r²SCAN", "program": "dft", "energy_above_hull_meV_per_atom": 28, "magnetic_order": "none"}, "run_times": {"this_property": ["r²SCAN relaxation in a fixed cell for the elastic constants, 2 runs (8 atoms, 128 k-points, 4 steps): 12 to 18 s each on 16 vCPUs (AMD EPYC).", "r²SCAN relaxation in a fixed cell for the elastic constants, 2 runs (8 atoms, 128 k-points): 14 s (3 steps) and 28 s (4 steps) on 4 vCPUs (AMD EPYC).", "Together these used 11 vCPU-minutes."]}}